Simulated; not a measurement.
{"formula": "Ca2AgUS5", "space_group": "Cmc2_1", "property": "electric field gradients and quadrupole couplings", "method": {"name": "r²SCAN", "program": "dft", "known_error": "In our tests on 74 crystals, none a known magnet or with a U, 83 quadrupole couplings lay typically 10% from the measured ones, but small ones can be far off, and in four salts with nearly degenerate d orbitals Fe's Mössbauer splittings were mostly 1.6 to 3 times too large."}, "notes": ["The gradients are for atoms at rest. Vzz is the tensor's principal value of largest size. A coupling is the size of eQVzz/h, for the isotope's tabulated quadrupole moment Q (Stone, IAEA, INDC(NDS)-0833, 2021). A site's number counts its element's sites in the structure's order.", "Spin–orbit coupling is left out, which can move the gradients at and beside U. In our tests it moved some heavy elements' by next to nothing, and Bi's in Bi₂Se₃ by over half.", "The gradients are those of the magnetic state, whose order, uneven filling of the orbitals or slight distortion can give a site a gradient or an asymmetry that the structure's symmetry forbids. Where it makes a site's atoms differ, the largest is given. An NQR line leaves out the hyperfine field of that order, which would split it.", "The remaining notes are on the crystal's structure and ground state.", "A partly filled 5f shell has several states in r²SCAN, and a calculation can end in one that is up to 0.1 eV per atom above the lowest, with another gap and another ranking of the magnetic orders.", "The ground state's moments on uranium are the spins alone, without the orbital moments that spin–orbit coupling brings. The real moments on uranium, and their order, may be quite different, or they may vanish.", "r²SCAN puts the filled 5f levels of uranium too high and the empty ones too low, so the real gap may be much wider than r²SCAN's.", "With spin–orbit coupling a gap in r²SCAN is usually too narrow, so it needn't be nearer the real one than the gap without.", "r²SCAN can choose the wrong magnetic order, or give one to a crystal that really has none."], "caution": "The crystal's structure or ground state is in some doubt; see the notes after the results.", "values": {"sites": {"Ag": {"Vzz_1e21_V_per_m2": -9.79, "asymmetry": 0.69}, "Ca1": {"Vzz_1e21_V_per_m2": 2.86, "asymmetry": 0.48, "isotope": "43Ca", "quadrupole_coupling_size_MHz": 2.82, "highest_NQR_line_MHz": 0.591}, "Ca2": {"Vzz_1e21_V_per_m2": 2.3, "asymmetry": 0.19, "isotope": "43Ca", "quadrupole_coupling_size_MHz": 2.27, "highest_NQR_line_MHz": 0.484}, "U": {"Vzz_1e21_V_per_m2": null}, "S1": {"Vzz_1e21_V_per_m2": 3.79, "asymmetry": 0.04, "Vzz_axis": "towards a neighbouring Ag", "isotope": "33S", "quadrupole_coupling_size_MHz": 6.36, "highest_NQR_line_MHz": 3.18}, "S2": {"Vzz_1e21_V_per_m2": 0.84, "asymmetry": 0.26, "Vzz_axis": "at 89° to its shortest bond (to U)", "isotope": "33S", "quadrupole_coupling_size_MHz": 1.4, "highest_NQR_line_MHz": 0.71}, "S3": {"Vzz_1e21_V_per_m2": 2.68, "asymmetry": 0.14, "Vzz_axis": "towards a neighbouring Ag", "isotope": "33S", "quadrupole_coupling_size_MHz": 4.49, "highest_NQR_line_MHz": 2.25}, "S4": {"Vzz_1e21_V_per_m2": -0.52, "asymmetry": 0.04, "Vzz_axis": "at 58° to its shortest bond (to U)", "isotope": "33S", "quadrupole_coupling_size_MHz": 0.878, "highest_NQR_line_MHz": 0.439}, "S5": {"Vzz_1e21_V_per_m2": -3.88, "asymmetry": 0.24, "Vzz_axis": "towards a neighbouring U", "isotope": "33S", "quadrupole_coupling_size_MHz": 6.52, "highest_NQR_line_MHz": 3.29}}}, "structure": {"cell": {"a": 4.016, "b": 16.84, "c": 12.711}, "sites": [["Ag", "4a", 0, 0.0773, 0], ["Ca", "4a", 0, 0.3936, 0.1209], ["Ca", "4a", 0, 0.4266, 0.7915], ["U", "4a", 0, 0.267, 0.4119], ["S", "4a", 0, 0.004, 0.1701], ["S", "4a", 0, 0.1143, 0.4454], ["S", "4a", 0, 0.2283, 0.0478], ["S", "4a", 0, 0.2515, 0.7762], ["S", "4a", 0, 0.4152, 0.3734]], "relaxed_in": "r²SCAN", "starting_structure": "a calculated one from the Alexandria database"}, "ground_state": {"method": "r²SCAN", "program": "dft", "energy_above_hull_meV_per_atom": 56, "magnetic_order": "antiferromagnetic"}, "notes_on_the_results": {"notes": ["In 10²¹ V/m², Vzz comes out as +26.5 (asymmetry 0.01) at U. That isn't given as a value, since the f shell may be partly filled, and this calculation can't be relied on for which of its orbitals are filled.", "By Löwdin's projections, S1's p orbital along the axis of Vzz holds 1.63 electrons, and the two across it 1.67 each on average; S3's p orbital along the axis of Vzz holds 1.55 electrons, and the two across it 1.50 each on average; S5's p orbital along the axis of Vzz holds 1.53 electrons, and the two across it 1.57 each on average. These counts move charge from anions to cations, so they compare only between sites with like neighbours, and to about 0.03 electron. In our tests an imbalance of under 0.2 electron followed the gradient poorly.", "The remaining notes are on the crystal's structure and ground state.", "Started from a learned potential's guess instead, DFT relaxes the crystal into another form, with space group Cmc2_1 and 25.72 Å³ per atom, which is 12 meV per atom lower, and which the energy above the hull doesn't count.", "The ground state's band edges weren't searched for again with spin–orbit coupling, so its gap with that may be too wide."]}, "run_times": {"this_property": ["r²SCAN single point with electric field gradients (36 atoms, 72 k-points, spin-polarised): 2.7 min on 16 vCPUs (Intel Xeon).", "r²SCAN single point (36 atoms, 72 k-points, spin-polarised): 5.2 min on 16 vCPUs (Intel Xeon).", "Together these used 2.1 vCPU-hours."]}}